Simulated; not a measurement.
{"formula": "La2MnPt4Ge3", "space_group": "P-4m2", "property": "Bader charges", "method": {"name": "r²SCAN, with Bader's analysis of the density", "program": "our DFT code", "known_error": "In our tests on over 100 crystals, our DFT code's and VASP's mean charges of an element differed by 0.01 e in the median, and by about 0.3 e at most, in perchlorates, where our DFT code's match a calculation with all the electrons."}, "notes": ["Sites are numbered by element in the order of the structure's list, and are given only where an element's atoms differ by 0.05 e or more.", "A Bader charge is not an oxidation state: in a salt it's usually smaller, and in an alloy it also counts how the atoms share the space.", "Our own script averages the atoms' charges, and gives any maximum of the density on a bond between two like atoms of a non-metal or metalloid to those atoms.", "Electrons between the atoms, as in an electride, count as an atom's unless the density has a maximum there.", "The values leave out spin–orbit coupling.", "The remaining notes are on the crystal's structure and ground state.", "r²SCAN can give a metal moments that are too large, or that the real one lacks, and can choose the wrong order."], "values": {"mean_charges_e": {"La": 1.65, "Mn": 0.79, "Pt": -1.19, "Ge": 0.22}, "charges_of_unlike_sites_e": {"Pt1": -0.91, "Pt2": -0.92, "Pt3": -1.46, "Ge1": 0.1, "Ge2": 0.28}, "mean_basin_volumes_Å3": {"La": 21.0, "Mn": 12.5, "Pt": 23.4, "Ge": 15.7}}, "structure": {"cell": {"a": 4.373, "c": 10.208}, "sites": [["La", "2g", 0, 0.5, 0.2509], ["Mn", "1a", 0, 0, 0], ["Pt", "1c", 0.5, 0.5, 0.5], ["Pt", "1d", 0, 0, 0.5], ["Pt", "2g", 0, 0.5, 0.8711], ["Ge", "1b", 0.5, 0.5, 0], ["Ge", "2g", 0, 0.5, 0.6287]], "relaxed_in": "r²SCAN", "starting_structure": "a calculated one from the Alexandria database"}, "ground_state": {"method": "r²SCAN", "program": "our DFT code", "energy_above_hull_meV_per_atom": 38, "magnetic_order": "antiferromagnetic"}, "run_times": {"this_property": ["Our DFT code, r²SCAN single point with Bader charges (20 atoms, 216 k-points, spin-polarised): 38 s on 16 vCPUs (AMD EPYC)."]}}